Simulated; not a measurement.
{"title": "On bare amorphous HfO₂, one Hf atom takes 1 OCH₃", "sort": "removal by an acid", "process": "A model of a step in thermal atomic layer etching. Materials and reagents are varied systematically, so this pair needn't be a known or workable etch.", "surface": "bare amorphous HfO₂. The reacting atom is one of the top Hf atoms, chosen for its low coordination. It starts with 5 O as neighbours.", "notation": "Each energy is that of its equation's right side less the left, so it's negative where energy is released. What isn't in square brackets is a gas.", "series": [{"series": "On oxides, a metal atom takes 1 OCH₃", "what_changes": "the surface", "here": "bare amorphous HfO₂"}, {"series": "On bare amorphous HfO₂, one Hf atom takes 1 of an anionic ligand", "what_changes": "the ligand", "here": "OCH₃"}, {"series": "On bare amorphous HfO₂, one Hf atom takes one OCH₃ after another", "what_changes": "their number", "here": 1}], "method": {"slab": "The slab was cut from a glass that the learned potential PET-MAD-S 1.6 quenched from the melt, and that r²SCAN+rVV10 relaxed to zero stress. Its lower part is held, and carries three split water molecules. That potential placed the water, and annealed the slab, and r²SCAN+rVV10 then chose among several forms. For this record DFT relaxed all but the 49 held atoms of the slab's 93 (Hf₂₈H₆O₅₉), in a periodic cell of 11.05 by 10.82 Å at 92° (1.19 nm²) that is 30 Å high.", "dft": "Plane-wave PAW DFT in our DFT code, with a cutoff of 570 eV (around which the plane waves fade out), the Γ point alone, Gaussian smearing of 0.02 eV and a dipole correction. Each gas is one molecule in a box, at the same cutoff. Structures were converged on r²SCAN+rVV10's own forces, to 0.03 eV/Å unless a doubt says otherwise, by our optimiser, in which a learned potential only chooses the next point. Each energy is then a single point with a search for lower electronic states, magnetic ones included. The values in HSE06-D3(BJ), rev-vdW-DF2, RPBE and ωB97M-V are such single points on r²SCAN+rVV10's structures, and not those methods' own minima or saddles. RPBE has no dispersion term, so can put a state that dispersion binds, as it does a large adsorbed molecule, far too high.", "search": "Each changed surface was searched with the potential PET-MAD-S 1.6, learned from r²SCAN without spin, with D3(BJ) added, in 432 relaxations from random starts, short hot dynamics, ligands placed anew, hops of anions and hops of protons. Only forms in which every ligand is whole and bonded to the reacting atom, and no other metal atom has moved by over 1.6 Å, were counted. Those counts include a deeper search, from new starts and with more moves of anions, for the surface with 1 OCH₃ on its Hf atom and 1 H on its O atoms. Molecules' shapes and spins were searched with the learned potential OrbMol-v2. DFT relaxed the lowest one or few of each, and its own lowest is given. A lower form may exist."}, "known_errors": ["This sort missed our check against whether acetylacetone etches oxide powders continuously, a little or not at all, which tests only an order. Over 9 cases, the energy of an atom's whole removal from one flat face in r²SCAN+rVV10 put 7 of 20 like pairs (35%) in the measured order, where the mark was 75% and chance gives 50%. So these energies alone don't tell which oxides an acid etches. No other acid was tested. Split afterwards, 4 of 6 pairs of one valence were right, but only 3 of the other 14. The likely reason is that these energies lack the entropy of the gas that is used up, and so favour a metal that takes more ligands.", "A search with twice the effort and another seed led DFT to a form of one of the changed surfaces over 0.1 eV lower in 11 of 46 repeated cases (by up to 1.33 eV). Those repeats were made without any deeper search. On halides, slabs with 1.5 to 2.1 times the atoms changed 12 cases' energies by 0.076 eV on average (2.1% of their mean size), and by at most 0.22. VASP, on the same structures and where it found the same total moments, changed 26 cases' energies by 0.035 eV on average (1.3% of their mean size), and by at most 0.18. A finer k-mesh changed 24 cases' energies by 0.007 eV on average (0.2% of their mean size), and by at most 0.08.", "With two or more ligands on the atom, one search alone can miss a far lower form. ", "Molecules and crystals passed our check of the changes between like cases, against measured or tabulated enthalpies, which include the vibrations that these energies lack. r²SCAN+rVV10's mean errors, with their shares of the enthalpies' mean size, were 0.17 eV (5%) for 19 sublimations of halides, 0.10 eV (9%) for 13 gaseous dimers and adducts, 0.31 eV (33%) for 9 gas reactions that each exchange two to four F for Cl (half of it from InF₃ alone) and 0.33 eV (35%) for 4 reactions that form gaseous acetylacetonates. In the first two groups its values mostly lie above the enthalpies. On r²SCAN+rVV10's structures the four shares were 4, 8, 50 and 52% in HSE06-D3(BJ); 11, 10, 39 and 46% in rev-vdW-DF2; 43, 42, 41 and 53% in RPBE; 4, 5, 35 and 24% in ωB97M-V.", "Energies are electronic ones, extrapolated to no smearing, with no zero-point, thermal or entropy terms and no spin–orbit coupling. They hold for this slab and coverage, and the slab's size wasn't varied for this case.", "These are differences between minima. No barrier was calculated, nor any decomposition of the ligands, and each gas is the one written molecule, though some would condense or form larger ones."], "doubts": ["This is one patch of 1.2 nm² of one glass, whose sites differ from each other and from other patches'."], "values": [{"quantity": "energy to take up the last ligand from its acid", "definition": "[the starting surface] + CH₃OH → [the surface with 1 OCH₃ on its Hf atom and 1 H on its O atoms]", "eV": {"r²SCAN+rVV10": -2.43, "HSE06-D3(BJ)": -2.42, "rev-vdW-DF2": -2.18, "RPBE": -1.45, "ωB97M-V": -2.49}, "agreement": "The 4 methods with dispersion agree on the sign, and span 0.31 eV, or 13% of r²SCAN+rVV10's value. RPBE, without dispersion, has the same sign as r²SCAN+rVV10."}], "states": {"about": "All of these are r²SCAN+rVV10's, unless a key names another method. An atom's number is its place in the cell, and a bonded neighbour is any atom within about 1.3 times the sum of the covalent radii. A slab's gap and edges are those of the whole thin slab at its k-points, surface states and underside included, so they aren't the material's own. The dipole is the whole cell's, and is positive where its positive end is on top. Numbers differ from state to state. Positions are those of the reacting atom, its ligands and their bonded neighbours, or of the atoms around a vacancy, with the vacuum along +z.", "each": [{"state": "the starting surface", "formula": "Hf₂₈H₆O₅₉", "bonded_neighbours_Å": {"Hf84": "O68 2.01, O83 2.01, O54 2.02, O81 2.06, O78 2.22"}, "bonds_that_tie_it_to_the_surface_Å": {"Hf84": [2.01, 2.01, 2.02, 2.06, 2.22]}, "bader_charges_e": {"Hf84": 2.67}, "gap_eV": {"r²SCAN+rVV10": 4.29, "HSE06-D3(BJ)": 5.35}, "band_edges_from_the_vacuum_eV": {"r²SCAN+rVV10": {"highest_filled": -7.09, "lowest_empty": -2.8}, "HSE06-D3(BJ)": {"highest_filled": -7.79, "lowest_empty": -2.43}}, "dipole_e_Å": -0.37, "positions_Å": "O54 0.50 6.81 13.90; O68 3.05 8.14 14.26; O78 0.85 4.96 15.83; O81 3.36 5.31 15.56; O83 0.99 8.44 15.93; Hf84 1.97 6.80 15.29"}, {"state": "the surface with 1 OCH₃ on its Hf atom and 1 H on its O atoms", "formula": "Hf₂₈CH₁₀O₆₀", "other_starts_relaxed_by_dft_lie_higher_by_eV": [0.43], "bonded_neighbours_Å": {"Hf84": "O94 1.90, O68 2.06, O81 2.10, O83 2.18, O78 2.21, O54 2.29", "H99": "O82 0.96"}, "bonds_that_tie_it_to_the_surface_Å": {"Hf84": [2.06, 2.1, 2.18, 2.21, 2.29]}, "ligands'_bonds_to_metal_atoms_Å": ["OCH₃: O94–Hf84 1.90"], "rise_from_its_starting_place_Å": 0.22, "bader_charges_e": {"Hf84": 2.71, "O94": -1.24, "sum over the ligands": -0.62}, "gap_eV": {"r²SCAN+rVV10": 4.36, "HSE06-D3(BJ)": 5.45}, "band_edges_from_the_vacuum_eV": {"r²SCAN+rVV10": {"highest_filled": -6.51, "lowest_empty": -2.15}, "HSE06-D3(BJ)": {"highest_filled": -7.22, "lowest_empty": -1.77}}, "dipole_e_Å": -0.01, "positions_Å": "O54 0.47 6.85 13.95; O68 3.07 8.13 14.25; O78 0.98 4.94 15.84; O81 3.42 5.19 15.07; O82 3.11 10.69 16.70; O83 1.03 8.64 15.83; Hf84 2.14 6.79 15.51; O94 2.99 7.06 17.19; C95 3.56 7.61 18.33; H96 4.08 8.54 18.09; H97 2.78 7.83 19.08; H98 4.28 6.91 18.77; H99 2.53 10.66 17.47"}, {"state": "CH₃OH", "formula": "CH₄O", "bonded_neighbours_Å": {"H1": "O2 0.96"}, "bader_charges_e": {"H1": 0.56, "O2": -1.11}}]}, "run_times": ["r²SCAN+rVV10 relaxation in our DFT code, with the learned potential PET-MAD choosing the steps, 3 runs (93 to 99 atoms): 36 to 253 s each on 16 vCPUs (AMD EPYC, Intel Xeon).", "r²SCAN+rVV10 single point in our DFT code, with a search for lower electronic states, 3 runs (93 to 99 atoms): 109 to 264 s each on 16 vCPUs (AMD EPYC, Intel Xeon).", "search for low forms with the learned potential PET-MAD and D3(BJ), 4 runs (96 to 99 atoms): 898 to 2,325 s each on 16 vCPUs (AMD EPYC, Intel Xeon).", "search for low forms with the learned potential PET-MAD and D3(BJ) (93 atoms): 1,671 s on 32 vCPUs (AMD EPYC).", "rev-vdW-DF2 single point in our DFT code, with a search for lower electronic states, 2 runs (93 to 99 atoms): 45 to 65 s each on 16 vCPUs (AMD EPYC).", "RPBE single point in our DFT code, with a search for lower electronic states, 2 runs (93 to 99 atoms): 38 to 121 s each on 16 vCPUs (AMD EPYC, Intel Xeon).", "HSE06-D3(BJ) single point in our DFT code, with a search for lower electronic states (93 atoms): 17 s on one H200.", "ωB97M-V single point in our DFT code, with a search for lower electronic states (93 atoms): 49 s on one H200.", "HSE06-D3(BJ) single point in our DFT code, with a search for lower electronic states (99 atoms): 1,051 s on 16 vCPUs (Intel Xeon).", "ωB97M-V single point in our DFT code, with a search for lower electronic states (99 atoms): 1,873 s on 16 vCPUs (AMD EPYC).", "search for a molecule's low forms with the learned potential OrbMol-v2 (6 atoms): 9 s on 8 vCPUs (Intel Xeon).", "r²SCAN+rVV10 relaxation of a molecule in our DFT code, with the learned potential OrbMol-v2 choosing the steps (6 atoms): 14 s on 16 vCPUs (AMD EPYC).", "r²SCAN+rVV10 single point of a molecule in our DFT code, with a search for lower electronic states (6 atoms): 38 s on 8 vCPUs (AMD EPYC).", "rev-vdW-DF2 single point of a molecule in our DFT code, with a search for lower electronic states (6 atoms): 20 s on 8 vCPUs (AMD EPYC).", "RPBE single point of a molecule in our DFT code, with a search for lower electronic states (6 atoms): 15 s on 8 vCPUs (AMD EPYC).", "HSE06-D3(BJ) single point of a molecule in our DFT code, with a search for lower electronic states (6 atoms): 24 s on 8 vCPUs (AMD EPYC).", "ωB97M-V single point of a molecule in our DFT code, with a search for lower electronic states (6 atoms): 80 s on 8 vCPUs (AMD EPYC)."]}